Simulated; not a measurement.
{"formula": "ZrTiAl", "space_group": "P6_3/mmc", "property": "optical response and colour of a metal", "method": {"name": "r²SCAN", "program": "dft", "known_error": "In our tests on 21 metals, its reflectance near 633 nm missed the measured one by 4 percentage points in the median, but by 19 to 28 in copper, TiN and AuAl₂, and in an earlier test by 38 in VN."}, "notes": ["The spectrum is that of independent particles, without local fields or spin–orbit coupling. The free electrons' damping isn't calculated, but taken as 0.1 eV. The transitions between bands are smeared by 0.1 eV, and their lifetimes, which would smooth peaks and dips, are left out.", "A reflectance is a flat surface's at normal incidence, and the colour is that of its mirror reflection in daylight. They and ε are means over polarisations. The film is free-standing and has that mean ε, and the sunlight is AM1.5G. The sphere is far smaller than the wavelength, and a value for a range is a mean over photon energy.", "The lowest plasmon is taken as the first energy at which ε₁ rises through zero with an ε₂ under 2, or under 5 if that zero is sharp. The strongest peak of energy loss can lie far higher. Over 8 eV ε₁ often grazes zero, so the plasmon can be many eV wide, and another zero could have counted. Its energy hasn't been tested against measurement."], "values": {"unscreened_plasma_energy_of_free_electrons_eV": 3.72, "least_unscreened_plasma_energy_over_polarisations_eV": 3.24, "polarisation_of_plasmon_and_onset": "along c", "lowest_plasmon_eV": 16.16, "interband_onset_eV": null, "reflectance_percent": {"450 nm": 51, "550 nm": 53, "633 nm": 52, "650 nm": 52}, "permittivity_at_633_nm": {"ε1": 3.4, "ε2": 20}, "interband_ε2": {"0.5 eV": 22, "0.75 eV": 23, "1 eV": 32, "1.25 eV": 27, "1.5 eV": 27, "2 eV": 20, "3 eV": 18, "5 eV": 5.8}, "colour_CIELAB": {"L*": 77, "a*": 0, "b*": 1, "C*": 1}, "sunlight_absorbed_by_an_opaque_piece_percent": 45, "daylight_through_a_10_nm_film_percent": 22, "width_of_hyperbolic_range_eV": 0.0, "absorption_of_a_small_sphere_in_water_um2_per_um3": {"400 to 700 nm": 13, "700 to 1350 nm": 4.7}, "mean_interband_ε2_from_800_to_2500_nm": 26}, "structure": {"cell": {"a": 4.684, "c": 5.855}, "sites": [["Zr", "2a", 0, 0, 0], ["Ti", "2c", "1/3", "2/3", 0.25], ["Al", "2d", "1/3", "2/3", 0.75]], "relaxed_in": "r²SCAN", "starting_structure": "a calculated one from the Alexandria database"}, "ground_state": {"method": "r²SCAN", "program": "dft", "energy_above_hull_meV_per_atom": 35, "magnetic_order": "none"}, "notes_on_the_results": {"notes": ["The free electrons' plasma energy is 3.72 eV (3.2 across c and 4.5 along c). The plasmon is given for light polarised along c, where the crystal conducts best. That polarisation's ε₁ first rises through zero at 0.79 eV, but with an ε₂ of 19 that is too damped to count as a plasmon. The lowest zero that is sharp, or has little loss, is the plasmon at 16.16 eV.", "Up to 8 eV, the mean ε₂ of the transitions between bands has local peaks of 32 at 1.0 eV and 10 at 6.4 eV. For light polarised along c, the ε₂ of the transitions between bands is already over 1 at 0.3 eV, the lowest energy that is looked at, so no onset is given. A clear window, in which it stays under 1 just above the plasmon, is looked for only where the plasmon lies under 5 eV.", "At 633 nm, depending on the polarisation, it reflects 54% across c and 46% along c, a contrast of 8 points.", "Between 0.5 and 5 eV, a small sphere of it in water absorbs with its most prominent peak at 4.83 eV, where its cross-section for each volume is 85 μm² per μm³ and ε is −2.3 + 5.4i for the polarisation that absorbs most. The sphere's plasmon needs ε₁ near −3.5 and a small ε₂.", "From 5.32 eV to 6.22 eV, ε₁ is negative for one polarisation and positive for another, and that is the widest of several such stretches. But to count as hyperbolic it has to be larger in size than ε₂ in both, and no such range is 0.05 eV wide. Within that stretch it comes nearest at 6.00 eV, where ε is 3.1 + 7.0i across c and −1.9 + 6.7i along c."]}, "run_times": {"this_property": ["r²SCAN single point with independent-particle optics (6 atoms, 648 k-points, 81 bands, k·p interpolation between the k-points): 43 s on 4 vCPUs (AMD EPYC)."]}}